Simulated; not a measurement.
{"formula": "LaRh2B2C", "space_group": "I4/mmm", "property": "phonon-limited electrical resistivity", "method": {"name": "Harmonic phonons and their coupling to the electrons by linear response in r²SCAN, without spin–orbit coupling, and then the Boltzmann equation, whose result our own script scales to the converged plasma energy", "program": "dft", "known_error": "In our tests it gave 0.35 to 1.6 times the measured resistivities of 37 compounds, and typically 0.85 times."}, "notes": ["The mesh of phonons stands for a supercell 12 Å wide. The electrons' smearing of 0.4 eV, with which the phonons were calculated, can hide a weak charge-density wave. For the sums over the Fermi surface, the phonons and their coupling were interpolated onto a much denser mesh.", "The resistivity that is given without an axis is the inverse of the conductivity's mean over directions, the mean free path is a mean too, and the plasma energy a root mean square.", "In our tests on 20 superconductors, λ in r²SCAN was typically 1.5 times the value inferred from experiment."], "caution": "Some of these results are doubtful; see the notes after them.", "structure": {"cell": {"a": 3.885, "c": 10.307}, "sites": [["La", "2a", 0, 0, 0], ["Rh", "4d", 0, 0.5, 0.25], ["B", "4e", 0, 0, 0.3544], ["C", "2b", 0, 0, 0.5]], "relaxed_in": "r²SCAN", "starting_structure": "a calculated one from the Materials Project"}, "values": {"resistivity_300K_microohm_cm": 16, "resistivity_by_axis_300K_microohm_cm": {"a": 14, "c": 23}, "resistivity_rise_300K_percent_per_K": 0.4, "resistivity_77K_microohm_cm": 2.2, "resistivity_of_8nm_wire_along_best_of_three_axes_300K_microohm_cm": 28, "current_weighted_mean_free_path_300K_nm": 10, "drude_lifetime_300K_fs": 16, "electronic_thermal_conductivity_by_wiedemann_franz_300K_W_per_m_K": 46, "plasma_energy_eV": 4.5, "plasma_energy_by_axis_eV": {"a": 4.8, "c": 3.6}, "root_mean_square_fermi_speed_1e6_m_per_s": 0.56, "states_of_both_spins_at_fermi_level_per_eV_per_atom": 0.31, "electron_phonon_coupling_lambda": 0.3, "transport_electron_phonon_coupling": 0.32, "phonon_energy_below_which_half_of_the_transport_coupling_lies_meV": 18, "phonon_energy_below_which_half_of_the_resistivity_at_77K_lies_meV": 13}, "ground_state": {"method": "r²SCAN", "program": "dft", "energy_above_hull_meV_per_atom": 0, "magnetic_order": "none"}, "notes_on_the_results": {"notes": ["The density of states is averaged over much less than 0.1 eV, and a mean over that range differs from it.", "In μΩ cm, the resistivity is 1207 times the transport coupling, λ_tr, over the square of the plasma energy in eV, times 0.86 for how fully 300 K excites the phonons, and times 0.94 for the rest: the current favours the states that scatter least, and the bands change within kT of the Fermi level. The rise with temperature and the value at 77 K are by Ziman's formula, which at 77 K lay 10 to 80% above the full Boltzmann equation in our tests.", "The wire is a square one along a, the best of three directions at right angles, whose walls scatter every electron diffusely. Wires in other directions may differ: in our two tests on cubic metals, they gave up to 7% more in NiAl, and about twice as much in ReO₃.", "The mean free path isn't scaled to the converged plasma energy, and its convergence with the mesh for the Fermi surface wasn't checked. With an eighth of the points on the mesh for the Fermi surface, the resistivity comes out 1% lower, and the wire's differs by 1%. The full mesh's density of states is within 3% of the converged one. The phonons' own mesh wasn't refined. The phonons were calculated directly at none of the wavevectors that would double the primitive cell, so an instability there could be missed."]}, "run_times": {"this_property": ["r²SCAN single point, 2 runs (6 atoms): 4 s (147 k-points) and 12 s (1,125 k-points) on 4 vCPUs (AMD EPYC).", "r²SCAN relaxation (6 atoms, 512 k-points, 3 steps): 8 s on 4 vCPUs (AMD EPYC).", "r²SCAN DFPT electron–phonon coupling with its ground state, Boltzmann resistivity and Eliashberg equations (6 atoms, 9×9×9 k-mesh, 3×3×3 q-mesh, 22×22×22 fine k- and q-mesh): 15 min on 60 vCPUs (Intel Xeon).", "Together these used 15 vCPU-hours."]}}